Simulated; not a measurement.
{"formula": "Lu2FeS4", "space_group": "Fd-3m", "property": "lattice thermal conductivity", "of": {"temperature_K": 300}, "method": {"name": "harmonic phonons by finite displacements in r²SCAN", "program": "The DFT code for the forces and phonopy 4.13 for the interpolation, with our own scripts for the force constants and sums"}, "notes": ["Its magnetic state has less symmetry than its space group, as has any distortion that comes with it, which can split modes, and where it makes two kinds of one named point, the softer is listed.", "The remaining notes are on the crystal's structure and ground state.", "r²SCAN can choose the wrong magnetic order, or give one to a crystal that really has none."], "caution": "Some of these results are doubtful; see the notes after them.", "structure": {"origin_choice": 2, "cell": {"a": 10.797}, "sites": [["Lu", "16c", 0, 0, 0], ["Fe", "8b", 0.375, 0.375, 0.375], ["S", "32e", 0.2474, 0.2474, 0.2474]], "relaxed_in": "r²SCAN", "starting_structure": "a measured one from the Crystallography Open Database"}, "values": {"conductivity_W_per_m_K": null}, "ground_state": {"method": "r²SCAN", "program": "dft", "energy_above_hull_meV_per_atom": 49, "magnetic_order": "antiferromagnetic"}, "notes_on_the_results": {"notes": ["No conductivity was calculated, since the Boltzmann equation needs every phonon to be real.", "Harmonic force constants are symmetric, but those from this crystal's frozen waves depart from that by up to 2.2 eV/Å², where under 0.01 is usual. So the waves' forces are unsound, perhaps because the electrons didn't keep one state as the atoms moved, and they don't show whether the crystal would distort. None of the spectrum's numbers counts as a value.", "There are imaginary modes at 4 of the 5 wavevectors that were calculated. The lowest calculated mode is 232i cm⁻¹ at X. It has 100% of its kinetic energy on S, and moves the atoms mostly across the wavevector. S moves furthest.", "In a magnet with a gap, an imaginary mode of over half the spectrum's highest frequency may mean that the electrons' calculated state is itself unstable, or nearly so, to another order of charges or orbitals. Its size may then be far off, and it needn't show that the real crystal distorts.", "The remaining notes are on the crystal's structure and ground state.", "In its magnetic order, a distortion strains the crystal by up to 0.6% and shifts atoms by up to 0.02 Å, which is averaged out in the structure that is given.", "Without a U, the gap in r²SCAN of a compound with moments on an open d shell can be several times too narrow."], "on_the_method": {"known_error": "This calculation's forces are unsound, so the errors that the method had in our tests don't apply to it."}}, "run_times": {"this_property": ["r²SCAN single point, 65 runs (spin-polarised): from 53 s (28 atoms, 108 k-points) to 6.8 min (56 atoms, 54 k-points) on 16 vCPUs, summing to 4.9 h.", "PBEsol+U single point, 2 runs (28 atoms, 3×3×3 k-mesh, spin-polarised): 29 to 30 s each on 4 vCPUs (AMD EPYC).", "PBEsol+U single point (28 atoms, 72 k-points, spin-polarised): 18 s on 16 vCPUs (AMD EPYC).", "PBEsol+U search for the lowest filling of the orbitals (28 atoms, 4 k-points, spin-polarised, light settings): 4.4 min on 4 vCPUs (AMD EPYC).", "PBEsol+U relaxation (28 atoms, 3×3×3 k-mesh, spin-polarised, 5 steps): 16 s on 16 vCPUs (AMD EPYC).", "PBEsol+U single point with band energies, 2 runs (28 atoms, 72 k-points, spin-polarised): 23 s (bands at 12 k-points) and 43 s (bands at 43 k-points) on 16 vCPUs (AMD EPYC).", "PBEsol+U DFPT permittivity and Born charges with their ground state (28 atoms, 36 k-points, further k-points of its own for the field's response, spin-polarised): 5.1 min on 16 vCPUs (AMD EPYC).", "phonopy, phonon spectrum and thermal properties from given force constants (14 atoms): 5 s on 4 vCPUs (AMD EPYC).", "phonopy, phonon density of states from given force constants (14 atoms): 3 s on 4 vCPUs (AMD EPYC).", "Together these used 81 vCPU-hours."]}}